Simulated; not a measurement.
{"formula": "Fe2Ni8In", "space_group": "C2/m", "property": "magnetic ground state among collinear orders", "method": {"name": "r²SCAN", "program": "dft", "known_error": "On metals of V to Ni other than oxides and halides in our tests, it told rightly whether a magnet has a net moment or is an antiferromagnet in 82 of 96, made strong magnets' net moments 14% too large on average, and gave moments to 13 of 22 that have no magnetic order. Its competing phases and elements may have used any of our builds. Put on one zero, their energies agreed within 0.13 meV per atom in nine of ten, but about one magnetic run in fifty ended in another state."}, "notes": ["The moments are spins alone, and a site's is that within a sphere whose radius is about 0.4 of its atom's shortest bond.", "A label such as Ni1 counts that element's sites, in the structure's order.", "Moments that are too large can reverse the polarisation's sign, as they do in iron.", "r²SCAN puts the magnetic metals Cr, Fe and Co too low in energy beside many of their compounds, so one that has been made can seem unstable, most of all where that element is among its competing phases.", "In our tests r²SCAN made most magnetic metals' net moments too large, a few by over half. A weak moment can be several times too large, and even a large one may not be real."], "caution": "Some of these results are doubtful; see the notes after them.", "values": {"magnetic_order": "ferromagnetic", "kind_of_order_is_decided_in_this_method": true, "net_moment_μB_per_formula_unit": 10.62, "magnetisation_T": 0.97, "site_moments_μB": {"Fe": 3.1, "Ni1": 0.72, "Ni2": 0.66, "Ni3": 0.63, "Ni4": 0.58, "In": -0.03}, "spin_polarisation_at_fermi_level_percent": -51, "list_of_orders": [{"order": "parallel spins", "energy_meV_per_magnetic_atom": 0}, {"order": "spins opposed in none of the Fe–Fe pairs at 2.66 Å, none at 4.29 Å and half at 5.62 Å", "energy_meV_per_magnetic_atom": 7.6}, {"order": "spins opposed in none of the Fe–Fe pairs at 2.66 Å, none at 4.29 Å and all at 5.62 Å", "energy_meV_per_magnetic_atom": 14.0}, {"order": "spins opposed in none of the Fe–Fe pairs at 2.66 Å, all at 4.29 Å and none at 5.62 Å", "energy_meV_per_magnetic_atom": 27}, {"order": "spins opposed in all of the Fe–Fe pairs at 2.66 Å, none at 4.29 Å and none at 5.62 Å", "energy_meV_per_magnetic_atom": 48}]}, "structure": {"cell": {"a": 12.931, "b": 3.583, "c": 5.722, "beta": 106.09}, "sites": [["Fe", "4i", 0.2736, 0, 0.351], ["Ni", "4i", 0.095, 0, 0.469], ["Ni", "4i", 0.1852, 0, 0.9094], ["Ni", "4i", 0.354, 0, 0.7993], ["Ni", "4i", 0.4521, 0, 0.2879], ["In", "2a", 0, 0, 0]], "relaxed_in": "r²SCAN", "starting_structure": "a calculated one from the Alexandria database"}, "ground_state": {"method": "r²SCAN", "program": "dft", "energy_above_hull_meV_per_atom": 85}, "notes_on_the_results": {"notes": ["By their coarse meshes of k-points, the list's energies can be several meV off.", "The polarisation is averaged over about 0.1 eV, and is negative since it favours the minority spin.", "This is the lowest state found from 15 collinear starts. The list's distances and energies, per Fe or Ni atom, are from rougher runs with fewer k-points, on the structure relaxed from parallel spins. With the two compared states relaxed and with the full k-points, the best other state of short period (spins opposed in none of the pairs at 2.66 Å, none at 4.29 Å and all at 5.62 Å) lies 13.4 meV per Fe or Ni atom higher. An order that turns over less often, as with two layers up and two down, or unevenly, as with one spin in four, lies closer to parallel spins, at +7.6 meV per Fe or Ni atom in the rougher runs, but isn't counted as the best other state. The list leaves out further states, from +37 up."]}}